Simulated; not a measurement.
{"material": "Ni(111) on Li₃PO₄(010) (lithiophosphate structure)", "family": "metal films on oxides and halides", "design": {"metal": "Ni(111)", "substrate": "Li3PO4(010)"}, "interface": "Ni(111) on Li₃PO₄(010) (lithiophosphate structure)", "metal_structure": "fcc", "model": "A clean film on a clean face, at 0 K. It is strained to a common cell with at least six of its atoms to a layer, and never to a smaller one or a multiple of that, even where the two lattices match, so it usually meets the face at many different sites. The work of adhesion is the work to part them, or twice the metal's surface energy if that is less. The contact angle follows from it by the Young–Dupré equation.", "method": "r²SCAN+rVV10 with PAW at 450 eV, in the DFT code. The learned potential PET-MAD searched for the face's reconstruction and the film's placing, and DFT relaxed the lowest that it found, with the ceramic's lower half held and the film's outer layers rigid. There is no dipole correction. Each material's crystal and surface energy, and an insulator's band edges, were calculated once beforehand, and aren't among this design's timed runs.", "check_against_measurements": {"summary": "The work of adhesion was compared with published wetting, mostly read at second hand (Harding 1970, Ogino 1973, Li 1992, Gladkikh 2015, and others). Nearly all is of liquid drops, whose works were divided by 0.78, the median ratio of the liquids' measured tensions to the calculated surface energies. On 46 pairs, changes were 0.73 J/m² off, against 0.84 for predicting none, but changes of substrate alone were no better than predicting none, and Fe, Co and Ni on silica came out about 1 J/m² too low. So the least change is supported only for a change of metal. A single contact angle, fitted to all pairs, does better, at 0.60. Pairs that reacted in the laboratory were left out, though some are allowed here, such as Ti on MgO. The angle was not scored, and the height and the barrier are unchecked. Three pairs that were found later, on Y₂O₃ and BaTiO₃, were missed by 0.4 to 0.6 J/m², and leave those figures nearly as they are. Only 16 of the listed crystals were compared, so the rest are unchecked, as are films of Sb, Bi and compounds.", "properties": {"work of adhesion": {"bar": "missed, with an error in a change of 0.73 J/m² where at most 0.45 was allowed, and 73% of signs right where 80% were needed", "least_change_taken_as_resolved": "0.8 J/m²"}}, "failed": {"a work of adhesion's change between two substrates": "an error in a change of 0.68 J/m², against a bar of 0.45 and 0.60 for predicting no change"}}, "known_limit": "The work to part is the strained film's, while the metal's surface energy is the unstrained one. The contact angle, the cap on the work of adhesion and any interface energy therefore mix the two, and may be biased where the strain changes the film's area by over 5%, as it does in this cell. The size of that bias wasn't calculated.", "warnings": ["The pair was screened for reactions by a potential with no spin, which can miss this metal's."], "work_of_adhesion_J_per_m2": 0.7, "work_to_part_J_per_m2": 0.7, "work_to_part_before_sides_relax_J_per_m2": 0.94, "work_to_part_by_PET_MAD_J_per_m2": 0.48, "given_back_as_sides_relax_J_per_m2": {"film": 0.16, "ceramic": 0.07}, "contact_angle_degrees": 136, "metal_surface_energy_J_per_m2": 2.47, "ceramic_surface_energy_mean_of_both_faces_J_per_m2": 0.69, "first_layer_above_highest_ceramic_atom_angstrom": 2.4, "first_layer_to_nearest_ceramic_atom": {"Ni–Li": {"least_angstrom": 2.59, "mean_angstrom": 2.93, "film_atoms": 12, "film_atoms_near_the_least": 5, "near_means_within_angstrom": 0.35}, "Ni–O": {"least_angstrom": 2.09, "mean_angstrom": 2.99, "film_atoms": 12, "film_atoms_near_the_least": 2, "near_means_within_angstrom": 0.35}, "Ni–P": {"least_angstrom": 3.1, "mean_angstrom": 3.94, "film_atoms": 12, "film_atoms_near_the_least": 2, "near_means_within_angstrom": 0.35}}, "in_the_top_angstrom_of_a_cell_of_the_bare_face": "3 O, 3 Li and 1 P", "area_angstrom2": 58.3, "film_principal_strains": [-0.018, -0.049], "angle_as_laid_between_film_shortest_in_plane_bond_and_face_shortest_repeat_degrees": 0.0, "k_mesh": [5, 2, 1], "electron_barrier_with_HSE06_edges_eV": 4.48, "ceramic_HSE06_gap_on_its_mesh_eV": 8.09, "barrier_range_over_the_middle_atoms_eV": 0.26, "barrier_definition": "The bulk's HSE06 conduction edge, lined up on the electrostatic potential at the slab's middle atoms, less the slab's r²SCAN+rVV10 Fermi level. The range is the span of those atoms' line-ups. That span is between single sites of a thin, relaxed slab, and isn't the mean's error. In 173 test designs the innermost atoms alone moved the mean by at most about 0.25 eV.", "bulk_HSE06_and_r2SCAN_edges_seconds_on_16_CPUs": 37, "crystals": ["Li₃PO₄ is indexed in Pmn21, with a = 6.056 Å, b = 5.193 Å, c = 4.814 Å, as DFT relaxed it. It started from the Crystallography Open Database's entry 9012500, which PET-MAD relaxed first."], "structure_relaxed_by_PET_MAD": {"cell_angstrom": [[4.814, 0.0, 0.0], [0.0, 12.112, 0.0], [0.0, 0.0, 27.958]], "elements": ["Li", "Li", "Li", "Li", "O", "O", "O", "O", "O", "O", "P", "P", "Li", "Li", "O", "O", "O", "O", "Li", "Li", "P", "P", "O", "O", "O", "O", "O", "O", "Li", "Li", "Li", "Li", "Li", "Li", "Li", "Li", "O", "O", "O", "O", "O", "O", "P", "P", "Li", "Li", "O", "O", "O", "O", "Li", "Li", "P", "P", "O", "O", "O", "O", "O", "O", "Li", "Li", "Li", "Li", "Ni", "Ni", "Ni", "Ni", "Ni", "Ni", "Ni", "Ni", "Ni", "Ni", "Ni", "Ni", "Ni", "Ni", "Ni", "Ni", "Ni", "Ni", "Ni", "Ni", "Ni", "Ni", "Ni", "Ni", "Ni", "Ni", "Ni", "Ni", "Ni", "Ni", "Ni", "Ni", "Ni", "Ni", "Ni", "Ni", "Ni", "Ni", "Ni", "Ni", "Ni", "Ni", "Ni", "Ni", "Ni", "Ni", "Ni", "Ni"], "positions_angstrom": [[0.079, 1.494, 5.554], [0.079, 7.551, 5.554], [0.078, 4.559, 5.559], [0.078, 10.615, 5.559], [1.936, 1.28, 5.5], [1.936, 7.336, 5.5], [1.937, 4.775, 5.501], [1.937, 10.831, 5.501], [3.994, 0.001, 6.161], [3.994, 6.057, 6.161], [2.44, 12.112, 6.186], [2.44, 6.056, 6.186], [2.407, 3.028, 6.254], [2.407, 9.084, 6.254], [4.375, 3.028, 6.551], [4.375, 9.084, 6.551], [1.975, 12.112, 7.674], [1.975, 6.055, 7.674], [0.003, 12.112, 7.948], [0.003, 6.056, 7.948], [0.051, 3.028, 8.024], [0.051, 9.084, 8.024], [1.588, 3.029, 8.049], [1.588, 9.085, 8.049], [4.346, 1.761, 8.741], [4.346, 7.818, 8.741], [4.346, 4.295, 8.741], [4.346, 10.351, 8.741], [2.415, 1.497, 8.813], [2.415, 7.553, 8.813], [2.415, 4.559, 8.813], [2.415, 10.615, 8.813], [-0.0, 1.552, 10.605], [0.01, 7.571, 10.612], [0.011, 4.56, 10.612], [-0.002, 10.579, 10.604], [1.932, 1.283, 10.676], [1.95, 7.329, 10.7], [1.952, 4.801, 10.701], [1.933, 10.852, 10.676], [3.989, 0.012, 11.357], [3.997, 6.066, 11.452], [2.449, 0.012, 11.39], [2.456, 6.066, 11.431], [2.406, 3.035, 11.472], [2.403, 9.097, 11.469], [4.356, 3.101, 11.779], [4.353, 9.034, 11.774], [1.95, 0.011, 12.854], [1.943, 6.066, 12.897], [0.014, 0.012, 13.136], [-0.002, 6.066, 13.271], [0.046, 2.995, 13.234], [0.042, 9.144, 13.229], [1.584, 3.021, 13.243], [1.58, 9.117, 13.238], [4.325, 1.71, 13.871], [4.34, 7.905, 14.05], [4.344, 4.237, 14.051], [4.32, 10.429, 13.864], [2.424, 1.477, 13.982], [2.416, 7.582, 13.982], [2.422, 4.557, 13.986], [2.421, 10.659, 13.985], [3.255, 10.124, 16.445], [5.654, 10.133, 16.422], [4.446, 12.152, 16.44], [3.244, 14.175, 16.446], [6.856, 12.149, 16.431], [5.658, 14.167, 16.424], [4.442, 16.212, 16.076], [3.224, 18.206, 16.44], [6.844, 16.18, 16.47], [5.663, 18.207, 16.43], [4.443, 8.081, 16.067], [6.848, 8.111, 16.467], [3.254, 8.732, 18.408], [5.626, 8.735, 18.399], [4.446, 10.763, 18.45], [3.243, 12.782, 18.449], [6.851, 10.748, 18.44], [5.647, 12.784, 18.446], [4.448, 14.817, 18.407], [3.257, 16.814, 18.407], [6.851, 14.798, 18.449], [5.627, 16.817, 18.407], [4.443, 18.848, 18.404], [6.848, 18.828, 18.46], [3.241, 7.361, 20.456], [5.648, 7.361, 20.456], [4.444, 9.38, 20.456], [3.241, 11.399, 20.456], [6.852, 9.38, 20.456], [5.648, 11.399, 20.456], [4.444, 13.417, 20.456], [3.241, 15.436, 20.456], [6.852, 13.417, 20.456], [5.648, 15.436, 20.456], [4.444, 17.455, 20.456], [6.852, 17.455, 20.456], [3.241, 10.053, 22.458], [5.648, 10.053, 22.458], [4.444, 12.072, 22.458], [3.241, 14.09, 22.458], [6.852, 12.072, 22.458], [5.648, 14.09, 22.458], [4.444, 16.109, 22.458], [3.241, 18.128, 22.458], [6.852, 16.109, 22.458], [5.648, 18.128, 22.458], [4.444, 8.034, 22.458], [6.852, 8.034, 22.458]]}, "structure_relaxed_by_DFT": {"cell_angstrom": [[4.814, 0.0, 0.0], [0.0, 12.112, 0.0], [0.0, 0.0, 27.958]], "elements": ["Li", "Li", "Li", "Li", "O", "O", "O", "O", "O", "O", "P", "P", "Li", "Li", "O", "O", "O", "O", "Li", "Li", "P", "P", "O", "O", "O", "O", "O", "O", "Li", "Li", "Li", "Li", "Li", "Li", "Li", "Li", "O", "O", "O", "O", "O", "O", "P", "P", "Li", "Li", "O", "O", "O", "O", "Li", "Li", "P", "P", "O", "O", "O", "O", "O", "O", "Li", "Li", "Li", "Li", "Ni", "Ni", "Ni", "Ni", "Ni", "Ni", "Ni", "Ni", "Ni", "Ni", "Ni", "Ni", "Ni", "Ni", "Ni", "Ni", "Ni", "Ni", "Ni", "Ni", "Ni", "Ni", "Ni", "Ni", "Ni", "Ni", "Ni", "Ni", "Ni", "Ni", "Ni", "Ni", "Ni", "Ni", "Ni", "Ni", "Ni", "Ni", "Ni", "Ni", "Ni", "Ni", "Ni", "Ni", "Ni", "Ni", "Ni", "Ni"], "positions_angstrom": [[0.079, 1.494, 5.554], [0.079, 7.551, 5.554], [0.078, 4.559, 5.559], [0.078, 10.615, 5.559], [1.936, 1.28, 5.5], [1.936, 7.336, 5.5], [1.937, 4.775, 5.501], [1.937, 10.831, 5.501], [3.994, 0.001, 6.161], [3.994, 6.057, 6.161], [2.44, 12.112, 6.186], [2.44, 6.056, 6.186], [2.407, 3.028, 6.254], [2.407, 9.084, 6.254], [4.375, 3.028, 6.551], [4.375, 9.084, 6.551], [1.975, 12.112, 7.674], [1.975, 6.055, 7.674], [0.003, 12.112, 7.948], [0.003, 6.056, 7.948], [0.051, 3.028, 8.024], [0.051, 9.084, 8.024], [1.588, 3.029, 8.049], [1.588, 9.085, 8.049], [4.346, 1.761, 8.741], [4.346, 7.818, 8.741], [4.346, 4.295, 8.741], [4.346, 10.351, 8.741], [2.415, 1.497, 8.813], [2.415, 7.553, 8.813], [2.415, 4.559, 8.813], [2.415, 10.615, 8.813], [0.004, 1.546, 10.602], [0.017, 7.568, 10.606], [0.016, 4.552, 10.605], [0.004, 10.575, 10.6], [1.934, 1.274, 10.664], [1.952, 7.324, 10.684], [1.952, 4.799, 10.683], [1.934, 10.847, 10.662], [3.993, 0.004, 11.342], [4.004, 6.061, 11.426], [2.452, 0.004, 11.378], [2.461, 6.061, 11.414], [2.414, 3.033, 11.451], [2.414, 9.089, 11.449], [4.363, 3.082, 11.737], [4.363, 9.042, 11.737], [1.956, 0.003, 12.84], [1.953, 6.061, 12.878], [0.013, 0.005, 13.131], [0.004, 6.059, 13.242], [0.048, 2.994, 13.197], [0.049, 9.128, 13.196], [1.59, 3.018, 13.204], [1.592, 9.103, 13.202], [4.332, 1.711, 13.844], [4.347, 7.883, 13.991], [4.345, 4.238, 13.994], [4.336, 10.409, 13.848], [2.427, 1.48, 13.948], [2.421, 7.575, 13.964], [2.421, 4.547, 13.966], [2.427, 10.64, 13.947], [3.251, 10.101, 16.455], [5.646, 10.107, 16.428], [4.444, 12.131, 16.465], [3.243, 14.148, 16.458], [6.854, 12.122, 16.45], [5.652, 14.141, 16.431], [4.434, 16.189, 16.08], [3.219, 18.183, 16.48], [6.84, 16.157, 16.48], [5.656, 18.183, 16.467], [4.435, 8.057, 16.068], [6.841, 8.08, 16.479], [3.254, 8.728, 18.421], [5.629, 8.731, 18.415], [4.446, 10.753, 18.475], [3.243, 12.778, 18.47], [6.851, 10.746, 18.455], [5.647, 12.779, 18.466], [4.448, 14.812, 18.421], [3.252, 16.81, 18.436], [6.851, 14.798, 18.462], [5.633, 16.812, 18.437], [4.444, 18.838, 18.424], [6.849, 18.834, 18.496], [3.241, 7.373, 20.492], [5.648, 7.373, 20.492], [4.445, 9.391, 20.492], [3.241, 11.41, 20.492], [6.852, 9.391, 20.492], [5.648, 11.41, 20.492], [4.445, 13.429, 20.492], [3.241, 15.447, 20.492], [6.852, 13.429, 20.492], [5.648, 15.447, 20.492], [4.445, 17.466, 20.492], [6.852, 17.466, 20.492], [3.241, 10.064, 22.493], [5.648, 10.064, 22.493], [4.445, 12.083, 22.493], [3.241, 14.102, 22.493], [6.852, 12.083, 22.493], [5.648, 14.102, 22.493], [4.445, 16.12, 22.493], [3.241, 18.139, 22.493], [6.852, 16.12, 22.493], [5.648, 18.139, 22.493], [4.445, 8.046, 22.493], [6.852, 8.046, 22.493]]}, "run_times": ["search of a film's placings with PET-MAD (112 atoms): 99 s on 16 vCPUs (AMD EPYC).", "r²SCAN+rVV10 relaxation of a slab (112 atoms): 214 s on 60 vCPUs (Intel Xeon).", "r²SCAN+rVV10 relaxation of a slab, 4 runs (48 to 64 atoms): 30 to 372 s each on 16 vCPUs (AMD EPYC, Intel Xeon).", "r²SCAN+rVV10 levels of a slab (112 atoms): 73 s on 60 vCPUs (Intel Xeon)."]}